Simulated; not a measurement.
{"formula": "Mg2ScO2(BO3)", "space_group": "Pbam", "property": "refractive index and optical absorption", "method": {"name": "r²SCAN by independent particles, moved to HSE06's gap, without excitons, local fields, phonons or spin–orbit coupling", "program": "dft", "known_error": "In our tests on 54 crystals with direct gaps over 1.2 eV, it missed the refractive index measured below the gap by 3% on average, while Abbe numbers were about a quarter too high, and absorption near the edge was often only half the measured."}, "notes": ["The onsets share the error of HSE06's gap. In our tests on 19 crystals other than halides to which it gave over 6 eV, HSE06 missed the measured gap, mostly an edge of absorption, by 0.65 eV on average, and was usually too narrow.", "The remaining notes are on the crystal's structure and ground state.", "The gap in r²SCAN is typically 20 to 30% too narrow, by our tests."], "structure": {"cell": {"a": 9.385, "b": 12.423, "c": 3.089}, "sites": [["Mg", "2a", 0, 0, 0], ["Mg", "2d", 0, 0.5, 0.5], ["Mg", "4g", 0.0048, 0.283, 0], ["Sc", "4h", 0.2379, 0.1184, 0.5], ["B", "4h", 0.2215, 0.8603, 0.5], ["O", "4g", 0.1026, 0.1431, 0], ["O", "4g", 0.1125, 0.5772, 0], ["O", "4h", 0.1312, 0.356, 0.5], ["O", "4h", 0.1437, 0.7651, 0.5], ["O", "4h", 0.148, 0.957, 0.5]], "relaxed_in": "r²SCAN", "starting_structure": "a guess, made by putting other elements into another crystal's structure, and relaxing or resizing it with learned potentials"}, "values": {"refractive_index_at_long_wavelengths": 1.75, "electronic_permittivity": 3.06, "refractive_index_at_589_nm": 1.77, "refractive_index_at_589_nm_by_polarisation": {"along a": 1.78, "along b": 1.74, "along c": 1.79}, "birefringence_at_long_wavelengths": 0.041, "birefringence_at_589_nm": 0.044, "abbe_number": 57, "onset_of_direct_absorption_at_1_per_μm_eV": 6.65, "onset_above_band_gap_eV": 0.05, "onset_of_direct_absorption_at_10_per_μm_eV": 6.96, "direct_absorption_at_589_nm_per_μm": 0, "efficiency_of_an_ideal_solar_cell_0.5_μm_thick_by_direct_absorption_percent": 0.0}, "ground_state": {"method": "r²SCAN", "program": "dft", "energy_above_hull_meV_per_atom": 1, "magnetic_order": "none"}, "notes_on_the_results": {"notes": ["Every transition is moved up by 1.34 eV, which makes the least direct gap 6.61 eV, as in HSE06. That is also its band gap.", "The transition across r²SCAN's least direct gap, at Γ, is weak: its Kane energy 2|p|²/m is 0.57 eV, as a mean over polarisations (1.7 along a, 0.00 along b and 0.00 along c). The first transition at that point whose mean Kane energy is 1 eV or more lies 0.40 eV higher.", "Some polarisation reaches 1 per μm at 6.61 eV, and at 6.90 eV all of them do, a spread of 0.29 eV. By axis, it is first reached at 6.61 eV along a, 6.69 eV along b and 6.90 eV along c.", "Up to 14 eV, the mean ε₂, smoothed, has a peak of 4.5 at 10.2 eV."]}, "run_times": {"this_property": ["HSE06 single point with band energies (36 atoms, 12 k-points, bands at 6 k-points): 20 s on 16 vCPUs (AMD EPYC).", "r²SCAN single point with independent-particle optics, 2 runs (36 atoms, 60 k-points): 39 s (1 k-point for the optics, 79 empty bands) and 24 min (108 empty bands) on 4 vCPUs (AMD EPYC).", "Together these used 1.7 vCPU-hours."]}}